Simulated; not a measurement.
{"formula": "Ca3SeO6", "space_group": "P2_1/c", "property": "relaxed structure and formation energy", "method": {"name": "r²SCAN", "program": "dft", "known_error": "On oxides and halides in our tests, it missed measured formation enthalpies by 0.07 eV per atom and volumes by 1% on average. Its competing phases and elements may have used any of our builds. Put on one zero, their energies agreed within 0.13 meV per atom in nine of ten, but about one magnetic run in fifty ended in another state."}, "notes": ["A learned potential took the relaxation's first steps, and DFT finished it. No distortion of lower symmetry was looked for, except any that an order of spins or orbitals brings, so the crystal may be unstable against one.", "The hull is built from a list of measured and predicted phases of these elements, in the same method. Most of those were relaxed by a learned potential and then loosely by DFT, which in a few left the potential's cell as it was.", "A label such as Ca1 counts that element's sites, in the structure's order.", "The formation energy is relative to fcc Ca, trigonal Se and O₂ molecules.", "Our list of phases has no other structure of this formula, so none was compared.", "The gap in r²SCAN is typically 20 to 30% too narrow, by our tests."], "structure": {"cell": {"a": 5.455, "b": 5.657, "c": 9.547, "beta": 125.02}, "sites": [["Ca", "2a", 0, 0, 0], ["Ca", "4e", 0.2328, 0.0532, 0.7474], ["Se", "2d", 0.5, 0, 0.5], ["O", "4e", 0.1885, 0.1764, 0.4562], ["O", "4e", 0.2712, 0.736, 0.4404], ["O", "4e", 0.3786, 0.0405, 0.2814]], "relaxed_in": "r²SCAN", "before_relaxation": {"source": "a guess, made by putting other elements into another crystal's structure, and relaxing or resizing it with learned potentials", "space_group": "P2_1/c", "cell": {"a": 5.438, "b": 5.655, "c": 9.511, "beta": 124.78}, "sites": [["Ca", "2a", 0, 0, 0], ["Ca", "4e", 0.2337, 0.0521, 0.7475], ["Se", "2d", 0.5, 0, 0.5], ["O", "4e", 0.1871, 0.1747, 0.4569], ["O", "4e", 0.2742, 0.7347, 0.4416], ["O", "4e", 0.377, 0.0405, 0.2807]]}}, "values": {"formation_energy_eV_per_atom": -2.367, "energy_above_hull_meV_per_atom": 9, "cohesive_energy_eV_per_atom": 4.95, "band_gap_eV": 3.49, "gap_is_direct": false, "least_direct_gap_eV": 3.67, "density_g_per_cm3": 4.06, "volume_Å3_per_atom": 12.06, "magnetic_order": "none", "dimensions_of_bonding": 3, "is_polar": false, "nearest_neighbours_Å": {"Se–O": 1.8, "Ca–O": 2.25}, "neighbours": {"Ca1": "6 O (2 at 2.25, 2 at 2.27 and 2 at 2.29 Å) [CaO₆ octahedron, angles 86 to 94°]", "Ca2": "8 O at 2.35 to 2.83 Å [1 more O at 3.23 Å]", "Se": "6 O (2 at 1.80, 2 at 1.81 and 2 at 1.82 Å) [SeO₆ octahedron]", "O1": "1 Se at 1.80 Å and 4 Ca at 2.25 to 2.74 Å", "O2": "1 Se at 1.82 Å and 4 Ca at 2.29 to 2.83 Å", "O3": "1 Se at 1.81 Å and 3 Ca (1 at 2.27, 1 at 2.35 and 1 at 2.39 Å)"}, "shortest_distances_of_other_pairs_Å": {"Ca–Ca": 3.18}, "lowest_mixture_of_other_formulas": [{"formula": "CaSeO4", "space_group": "Cmce", "share_of_atoms": 0.6, "formation_energy_eV_per_atom": -1.815, "structure_is_from": "the Materials Project"}, {"formula": "CaO", "space_group": "Fm-3m", "share_of_atoms": 0.4, "formation_energy_eV_per_atom": -3.219, "structure_is_from": "the Materials Project"}], "energy_above_that_mixture_meV_per_atom": 9}, "notes_on_the_results": {"notes": ["Through its 6 O, Ca1 shares faces with 2 Ca, edges with 4 Ca, and corners with 2 Ca (Ca–O–Ca 105°) and 6 Se. Through its 8 O, Ca2 shares faces with 1 Ca and 1 Se, edges with 6 Ca and 2 Se, and corners with 7 Ca and 1 Se. Through its 6 O, Se shares faces with 2 Ca, edges with 4 Ca, and corners with 8 Ca.", "The relaxed crystal is itself among the listed phases, one built by analogy with a form of Ca₃TeO₆.", "No moments survive from a start with parallel spins.", "The band gap is indirect, from the zone-boundary point k = (0, 0.5, 0.5) to Γ. The least direct gap lies at Γ. Here k is in the reciprocal axes of the conventional cell."]}, "run_times": {"relaxation_and_ground_state": ["The learned potential PET-MAD, first guess at the structure, which DFT may not use (20 atoms): 24 s on 4 vCPUs (AMD EPYC).", "r²SCAN single point (20 atoms, 36 k-points, spin-polarised): 17 s on 4 vCPUs (AMD EPYC).", "r²SCAN single point (20 atoms, 160 k-points): 9 s on 16 vCPUs (AMD EPYC).", "r²SCAN relaxation (20 atoms, 36 k-points, 6 steps): 10 s on 16 vCPUs (AMD EPYC).", "r²SCAN single point with band energies (20 atoms, 36 k-points, bands at 92 k-points): 14 s on 16 vCPUs (AMD EPYC).", "r²SCAN single point with band energies (20 atoms, 36 k-points, bands at 32 k-points): 25 s on 4 vCPUs (AMD EPYC).", "Together these used 13 vCPU-minutes."]}}